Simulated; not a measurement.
{"formula": "La4GeAs2S", "space_group": "P2/m", "property": "orbital make-up of the electronic states", "method": {"name": "r²SCAN+rVV10, with Löwdin's projections of the states", "program": "our DFT code", "known_error": "In our tests on 61 crystals, our DFT code and VASP agreed within 0.05 eV on a centre and 1 point on a share nine times in ten, but another choice of orbitals often changes a share by 10 to 60% of itself, and typically moves a centre by 0.1 eV, or by 0.3 for an early metal's d and 0.7 for a metal's p."}, "notes": ["Our DFT code projects the states on free atoms' orbitals, made orthogonal by Löwdin's method, and our own script averages over energy, so counts and shares are approximate.", "A shell's centre is the mean energy of the middle 80% of its filled states, over all its element's atoms, and its marks are the means around their 10% and 90% points. Its count includes its share of the bonds, so a formally empty shell has one too.", "Energies are from the Fermi level, and states are counted down to −12 eV, or −17 for La 5d, Ge 4s, Ge 4p, As 4s, As 4p and S 3p. A shell may have gaps between its marks, so its centre is a mean and needn't be a level. Weight in a distant band can pull a mark far out, and the centre too.", "Densities of states are of both spins, and are converged to about 5%, except beside narrow peaks and in dips. Those at the Fermi level are averaged over about 0.1 eV, so beside a steep edge they take in its tail.", "The rest of the states lies in shells that aren't named, such as most elements' outer s, or in no orbital, as between the atoms. Most metals' empty p shells aren't projected on, so their neighbours' counts and shares take in part of that weight.", "The d shell of La is wide enough to take in part of the neighbours' states, so its weight in the filled states and at the Fermi level can be too high.", "The f shell of La is empty in the free atom, so its count is mixed in from other states, and its weight in the filled states and at the Fermi level depends much on the projection."], "values": {"filled_shells": {"La 5d": {"electrons_per_atom": 1.9, "centre_eV": null, "lower_mark_eV": null, "upper_mark_eV": -0.6}, "La 4f": {"electrons_per_atom": 0.2, "centre_eV": -1.55, "lower_mark_eV": -4.6, "upper_mark_eV": -0.4}, "Ge 4s": {"electrons_per_atom": 1.4, "centre_eV": -7.19, "lower_mark_eV": -7.3, "upper_mark_eV": -6.6}, "Ge 4p": {"electrons_per_atom": 3.1, "centre_eV": -0.88, "lower_mark_eV": -3.0, "upper_mark_eV": -0.4}, "As 4s": {"electrons_per_atom": 1.5, "centre_eV": -9.91, "lower_mark_eV": -10.0, "upper_mark_eV": -9.7}, "As 4p": {"electrons_per_atom": 3.8, "centre_eV": -1.97, "lower_mark_eV": -2.8, "upper_mark_eV": -1.3}, "S 3p": {"electrons_per_atom": 4.7, "centre_eV": -3.77, "lower_mark_eV": -4.1, "upper_mark_eV": -2.8}}, "states_at_the_fermi_level_per_eV_per_atom": 0.13, "mean_states_per_eV_per_atom_in_ranges_from_the_fermi_level": {"−1.5 to 0 eV": 0.52, "−0.3 to 0 eV": 0.2, "0 to 0.3 eV": 0.14, "0 to 1.5 eV": 0.36}, "shares_at_the_fermi_level_percent": {"La 5d": 47, "Ge 4p": 27, "As 4p": 13, "La 4f": 9, "S 3p": 1, "the rest": 3}, "states_at_the_fermi_level_per_eV_per_atom_of_its_element": {"La 5d": 0.12, "La 4f": 0.024, "Ge 4s": 0.001, "Ge 4p": 0.28, "As 4s": 0.001, "As 4p": 0.065, "S 3p": 0.009}}, "structure": {"cell": {"a": 7.498, "b": 4.328, "c": 7.513, "beta": 109.38}, "sites": [["La", "2m", 0.248, 0, 0.7499], ["La", "2n", 0.2506, 0.5, 0.2495], ["Ge", "1a", 0, 0, 0], ["As", "1f", 0, 0.5, 0.5], ["As", "1g", 0.5, 0, 0.5], ["S", "1e", 0.5, 0.5, 0]], "relaxed_in": "r²SCAN+rVV10", "starting_structure": "a calculated one from the Alexandria database"}, "ground_state": {"method": "r²SCAN+rVV10", "program": "our DFT code", "energy_above_hull_meV_per_atom": 20, "magnetic_order": "none"}, "notes_on_the_results": {"notes": ["Part of La 5d lies far down, among the s bands, which pull its lower mark down to −8.0 eV, and can pull its centre too, which comes out at −2.30 eV, so neither is given as a value.", "Within 1.5 eV of the Fermi level the density of states, per eV and atom and averaged over about 0.1 eV, is highest (1.16) at −0.85 eV. It stays above half of that from −1.03 to −0.38 eV. Within 1.5 eV of the Fermi level it is lowest (0.061) at −1.25 eV."]}, "run_times": {"this_property": ["Our DFT code, r²SCAN+rVV10 single point with density of states (8 atoms, 200 k-points, 1,500-point k-mesh for the density of states): 39 s on 16 vCPUs (AMD EPYC)."]}}